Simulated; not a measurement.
{"formula": "YNiAl4", "space_group": "Cmcm", "property": "optical response and colour of a metal", "method": {"name": "r²SCAN", "program": "dft", "known_error": "In our tests on 21 metals, its reflectance near 633 nm missed the measured one by 4 percentage points in the median, but by 19 to 28 in copper, TiN and AuAl₂, and in an earlier test by 38 in VN."}, "notes": ["The spectrum is that of independent particles, without local fields or spin–orbit coupling. The free electrons' damping isn't calculated, but taken as 0.1 eV. The transitions between bands are smeared by 0.1 eV, and their lifetimes, which would smooth peaks and dips, are left out.", "A reflectance is a flat surface's at normal incidence, and the colour is that of its mirror reflection in daylight. They and ε are means over polarisations. The film is free-standing and has that mean ε, and the sunlight is AM1.5G. The sphere is far smaller than the wavelength, and a value for a range is a mean over photon energy.", "The lowest plasmon is taken as the first energy at which ε₁ rises through zero with an ε₂ under 2, or under 5 if that zero is sharp. The strongest peak of energy loss can lie far higher. Over 8 eV ε₁ often grazes zero, so the plasmon can be many eV wide, and another zero could have counted. Its energy hasn't been tested against measurement."], "structure": {"cell": {"a": 4.041, "b": 15.358, "c": 6.591}, "sites": [["Y", "4c", 0, 0.3827, 0.25], ["Ni", "4c", 0, 0.7267, 0.25], ["Al", "4a", 0, 0, 0], ["Al", "4c", 0, 0.5775, 0.25], ["Al", "8f", 0, 0.1896, 0.0534]], "relaxed_in": "r²SCAN", "starting_structure": "a calculated one from the Materials Project"}, "values": {"unscreened_plasma_energy_of_free_electrons_eV": 4.34, "least_unscreened_plasma_energy_over_polarisations_eV": 2.91, "polarisation_of_plasmon_and_onset": "along a", "lowest_plasmon_eV": 15.64, "interband_onset_eV": null, "reflectance_percent": {"450 nm": 58, "550 nm": 57, "633 nm": 56, "650 nm": 57}, "permittivity_at_633_nm": {"ε1": 0.61, "ε2": 24}, "interband_ε2": {"0.5 eV": 56, "0.75 eV": 46, "1 eV": 33, "1.25 eV": 31, "1.5 eV": 29, "2 eV": 23, "3 eV": 18, "5 eV": 8.1}, "colour_CIELAB": {"L*": 80, "a*": 0, "b*": -1, "C*": 1}, "sunlight_absorbed_by_an_opaque_piece_percent": 39, "daylight_through_a_10_nm_film_percent": 18, "width_of_hyperbolic_range_eV": 0.0, "absorption_of_a_small_sphere_in_water_um2_per_um3": {"400 to 700 nm": 12, "700 to 1350 nm": 4.8}, "mean_interband_ε2_from_800_to_2500_nm": 37}, "ground_state": {"method": "r²SCAN", "program": "dft", "energy_above_hull_meV_per_atom": 0, "magnetic_order": "none"}, "notes_on_the_results": {"notes": ["The free electrons' plasma energy is 4.34 eV (5.2 along a, 2.9 along b and 4.6 along c). The plasmon is given for light polarised along a, where the crystal conducts best. That polarisation's ε₁ first rises through zero at 2.10 eV, but with an ε₂ of 20 that is too damped to count as a plasmon. The lowest zero that is sharp, or has little loss, is the plasmon at 15.64 eV.", "For light polarised along a, the ε₂ of the transitions between bands is already over 1 at 0.3 eV, the lowest energy that is looked at, so no onset is given. A clear window, in which it stays under 1 just above the plasmon, is looked for only where the plasmon lies under 5 eV.", "At 633 nm, by axis, ε is −0.74 + 21i along a, 4.7 + 25i along b and −2.1 + 25i along c. Depending on the polarisation, it reflects 55% along a, 55% along b and 59% along c, a contrast of 4 points.", "The absorption of a small sphere of it in water has no strong, clear peak between 0.5 and 5 eV, but rises to 64 μm² per μm³ by 5 eV. The sphere's plasmon needs ε₁ near −3.5 and a small ε₂.", "From 0.43 eV to 2.35 eV, ε₁ is negative for one polarisation and positive for another. But to count as hyperbolic it has to be larger in size than ε₂ in both, and no such range is 0.05 eV wide. Within that stretch it comes nearest at 0.60 eV, where ε is −60 + 57i along a, 16 + 61i along b and −40 + 62i along c."]}, "run_times": {"this_property": ["r²SCAN single point with independent-particle optics (12 atoms, 360 k-points, 81 empty bands): 13 min on 4 vCPUs (AMD EPYC)."]}}